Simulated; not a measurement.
{"series": "dissociative adsorption, as the site's atoms change (reaction: SiH₄(g) → SiH₃* + H*; crystal: Si; face: (001)-2×1; cover of the other sites: none; site: neighbouring atoms of two dimers in one row)", "what_changes": "the site's atoms", "about": "These values are gathered from the members' own records, and the series may have further members that aren't given here. A pair of members is compared in the methods that have both. The methods disagree on it if two put it in opposite orders, each by more than any stated margin, and it's otherwise too close to tell if one is within that margin. Signs are counted likewise. A percentage is null where the mean size is within the margin. Agreement between methods doesn't show that they're right.", "quantities": [{"quantity": "the barrier from the lowest earlier minimum on the surface to the saddle, in eV", "methods_and_checks": ["Plane-wave PAW DFT on slabs in the DFT code, with no zero-point terms. A learned potential proposed the structures, r²SCAN+rVV10 converged them, and any other method is a single point on those. This sort of step missed our check against measurements. Against 3 measured activation energies of hydrides' and HCl's sticking on Si(001) and Ge(001), with zero-point terms added and the lowest of our mechanisms for each, r²SCAN+rVV10 was off by 0.33 eV on average (98% of their mean size), and too low in each. On the same structures the error was 0.26 eV (77%) in HSE06-D3(BJ), 0.21 eV (62%) in rev-vdW-DF2, 0.19 eV (57%) in RPBE. An apparent activation energy of sticking is only a rough measure of the saddle's energy from the gas. RPBE has no dispersion term, so can put a state that dispersion binds, as it does a large adsorbed molecule, far too high. The methods' agreement is therefore also counted without it."], "members": [{"member": "at neighbouring atoms of two dimers in one row (bare Ge and bare Ge)", "note": "Its own record lists a doubt.", "r²SCAN+rVV10": 0.55, "HSE06-D3(BJ)": 0.67, "rev-vdW-DF2": 0.59, "RPBE": 0.48}, {"member": "at neighbouring atoms of two dimers in one row (bare Si and bare Ge)", "note": "Its own record lists a doubt.", "r²SCAN+rVV10": 0.51, "HSE06-D3(BJ)": 0.63, "rev-vdW-DF2": 0.53, "RPBE": 0.38}, {"member": "at neighbouring atoms of two dimers in one row (bare Si and bare Si)", "note": "Its own record lists a doubt.", "r²SCAN+rVV10": 0.42, "HSE06-D3(BJ)": 0.5, "rev-vdW-DF2": 0.4, "RPBE": 0.24}], "agreement": {"margin": 0.03, "all methods but RPBE": {"on_each_member's_sign": {"agree": 3, "disagree": 0}, "on_each_pair's_order": {"agree": 3, "disagree": 0}}, "all methods": {"on_each_member's_sign": {"agree": 3, "disagree": 0}, "on_each_pair's_order": {"agree": 3, "disagree": 0}}, "HSE06-D3(BJ) against r²SCAN+rVV10": {"on_each_member's_sign": {"agree": 3, "disagree": 0}, "on_each_pair's_order": {"agree": 3, "disagree": 0}, "mean_difference": 0.107, "mean_absolute_difference_as_percent_of_the_mean_size": 21.6, "mean_absolute_difference_in_changes_between_members_as_percent_of_their_mean_size": 30.8}, "rev-vdW-DF2 against r²SCAN+rVV10": {"on_each_member's_sign": {"agree": 3, "disagree": 0}, "on_each_pair's_order": {"agree": 3, "disagree": 0}, "mean_difference": 0.0133, "mean_absolute_difference_as_percent_of_the_mean_size": 5.4, "mean_absolute_difference_in_changes_between_members_as_percent_of_their_mean_size": 46.2}, "RPBE against r²SCAN+rVV10": {"on_each_member's_sign": {"agree": 3, "disagree": 0}, "on_each_pair's_order": {"agree": 3, "disagree": 0}, "mean_difference": -0.127, "mean_absolute_difference_as_percent_of_the_mean_size": 25.7, "mean_absolute_difference_in_changes_between_members_as_percent_of_their_mean_size": 84.6}}}, {"quantity": "the largest rise on the whole way from the reactants to the products, any desorption included, in eV", "methods_and_checks": ["Plane-wave PAW DFT on slabs in the DFT code, with no zero-point terms. A learned potential proposed the structures, r²SCAN+rVV10 converged them, and any other method is a single point on those. This sort of step missed our check against measurements. Against 3 measured activation energies of hydrides' and HCl's sticking on Si(001) and Ge(001), with zero-point terms added and the lowest of our mechanisms for each, r²SCAN+rVV10 was off by 0.33 eV on average (98% of their mean size), and too low in each. On the same structures the error was 0.26 eV (77%) in HSE06-D3(BJ), 0.21 eV (62%) in rev-vdW-DF2, 0.19 eV (57%) in RPBE. An apparent activation energy of sticking is only a rough measure of the saddle's energy from the gas. RPBE has no dispersion term, so can put a state that dispersion binds, as it does a large adsorbed molecule, far too high. The methods' agreement is therefore also counted without it."], "members": [{"member": "at neighbouring atoms of two dimers in one row (bare Ge and bare Ge)", "note": "Its own record lists a doubt.", "r²SCAN+rVV10": 0.55, "HSE06-D3(BJ)": 0.67, "rev-vdW-DF2": 0.59, "RPBE": 0.67}, {"member": "at neighbouring atoms of two dimers in one row (bare Si and bare Ge)", "note": "Its own record lists a doubt.", "r²SCAN+rVV10": 0.51, "HSE06-D3(BJ)": 0.63, "rev-vdW-DF2": 0.53, "RPBE": 0.56}, {"member": "at neighbouring atoms of two dimers in one row (bare Si and bare Si)", "note": "Its own record lists a doubt.", "r²SCAN+rVV10": 0.42, "HSE06-D3(BJ)": 0.5, "rev-vdW-DF2": 0.4, "RPBE": 0.4}], "agreement": {"margin": 0.03, "all methods but RPBE": {"on_each_member's_sign": {"agree": 3, "disagree": 0}, "on_each_pair's_order": {"agree": 3, "disagree": 0}}, "all methods": {"on_each_member's_sign": {"agree": 3, "disagree": 0}, "on_each_pair's_order": {"agree": 3, "disagree": 0}}, "HSE06-D3(BJ) against r²SCAN+rVV10": {"on_each_member's_sign": {"agree": 3, "disagree": 0}, "on_each_pair's_order": {"agree": 3, "disagree": 0}, "mean_difference": 0.107, "mean_absolute_difference_as_percent_of_the_mean_size": 21.6, "mean_absolute_difference_in_changes_between_members_as_percent_of_their_mean_size": 30.8}, "rev-vdW-DF2 against r²SCAN+rVV10": {"on_each_member's_sign": {"agree": 3, "disagree": 0}, "on_each_pair's_order": {"agree": 3, "disagree": 0}, "mean_difference": 0.0133, "mean_absolute_difference_as_percent_of_the_mean_size": 5.4, "mean_absolute_difference_in_changes_between_members_as_percent_of_their_mean_size": 46.2}, "RPBE against r²SCAN+rVV10": {"on_each_member's_sign": {"agree": 3, "disagree": 0}, "on_each_pair's_order": {"agree": 3, "disagree": 0}, "mean_difference": 0.05, "mean_absolute_difference_as_percent_of_the_mean_size": 12.8, "mean_absolute_difference_in_changes_between_members_as_percent_of_their_mean_size": 107.7}}}, {"quantity": "the saddle's energy from the gas, in eV", "methods_and_checks": ["Plane-wave PAW DFT on slabs in the DFT code, with no zero-point terms. A learned potential proposed the structures, r²SCAN+rVV10 converged them, and any other method is a single point on those. This sort of step missed our check against measurements. Against 3 measured activation energies of hydrides' and HCl's sticking on Si(001) and Ge(001), with zero-point terms added and the lowest of our mechanisms for each, r²SCAN+rVV10 was off by 0.33 eV on average (98% of their mean size), and too low in each. On the same structures the error was 0.26 eV (77%) in HSE06-D3(BJ), 0.21 eV (62%) in rev-vdW-DF2, 0.19 eV (57%) in RPBE. An apparent activation energy of sticking is only a rough measure of the saddle's energy from the gas. RPBE has no dispersion term, so can put a state that dispersion binds, as it does a large adsorbed molecule, far too high. The methods' agreement is therefore also counted without it."], "members": [{"member": "at neighbouring atoms of two dimers in one row (bare Ge and bare Ge)", "note": "Its own record lists a doubt.", "r²SCAN+rVV10": 0.18, "HSE06-D3(BJ)": 0.18, "rev-vdW-DF2": 0.26, "RPBE": 0.67}, {"member": "at neighbouring atoms of two dimers in one row (bare Si and bare Ge)", "note": "Its own record lists a doubt.", "r²SCAN+rVV10": 0.09, "HSE06-D3(BJ)": 0.09, "rev-vdW-DF2": 0.16, "RPBE": 0.56}, {"member": "at neighbouring atoms of two dimers in one row (bare Si and bare Si)", "note": "Its own record lists a doubt.", "r²SCAN+rVV10": -0.01, "HSE06-D3(BJ)": -0.05, "rev-vdW-DF2": 0.02, "RPBE": 0.4}], "agreement": {"margin": 0.03, "all methods but RPBE": {"on_each_member's_sign": {"agree": 2, "disagree": 0, "too_close_to_tell": 1}, "on_each_pair's_order": {"agree": 3, "disagree": 0}}, "all methods": {"on_each_member's_sign": {"agree": 2, "disagree": 1}, "on_each_pair's_order": {"agree": 3, "disagree": 0}}, "HSE06-D3(BJ) against r²SCAN+rVV10": {"on_each_member's_sign": {"agree": 2, "disagree": 0, "too_close_to_tell": 1}, "on_each_pair's_order": {"agree": 3, "disagree": 0}, "mean_difference": -0.0133, "mean_absolute_difference_as_percent_of_the_mean_size": 14.3, "mean_absolute_difference_in_changes_between_members_as_percent_of_their_mean_size": 21.1}, "rev-vdW-DF2 against r²SCAN+rVV10": {"on_each_member's_sign": {"agree": 2, "disagree": 0, "too_close_to_tell": 1}, "on_each_pair's_order": {"agree": 3, "disagree": 0}, "mean_difference": 0.06, "mean_absolute_difference_as_percent_of_the_mean_size": 64.3, "mean_absolute_difference_in_changes_between_members_as_percent_of_their_mean_size": 26.3}, "RPBE against r²SCAN+rVV10": {"on_each_member's_sign": {"agree": 2, "disagree": 0, "too_close_to_tell": 1}, "on_each_pair's_order": {"agree": 3, "disagree": 0}, "mean_difference": 0.457, "mean_absolute_difference_as_percent_of_the_mean_size": 489.3, "mean_absolute_difference_in_changes_between_members_as_percent_of_their_mean_size": 42.1}}}, {"quantity": "the adsorption energy, in eV", "methods_and_checks": ["Plane-wave PAW DFT on slabs in the DFT code, with no zero-point terms. A learned potential proposed the structures, r²SCAN+rVV10 converged them, and any other method is a single point on those. This sort of step missed our check against measurements. Against 3 measured activation energies of hydrides' and HCl's sticking on Si(001) and Ge(001), with zero-point terms added and the lowest of our mechanisms for each, r²SCAN+rVV10 was off by 0.33 eV on average (98% of their mean size), and too low in each. On the same structures the error was 0.26 eV (77%) in HSE06-D3(BJ), 0.21 eV (62%) in rev-vdW-DF2, 0.19 eV (57%) in RPBE. An apparent activation energy of sticking is only a rough measure of the saddle's energy from the gas. RPBE has no dispersion term, so can put a state that dispersion binds, as it does a large adsorbed molecule, far too high. The methods' agreement is therefore also counted without it."], "members": [{"member": "at neighbouring atoms of two dimers in one row (bare Ge and bare Ge)", "note": "Its own record lists a doubt.", "r²SCAN+rVV10": -0.36, "HSE06-D3(BJ)": -0.49, "rev-vdW-DF2": -0.32, "RPBE": 0.19}, {"member": "at neighbouring atoms of two dimers in one row (bare Si and bare Ge)", "note": "Its own record lists a doubt.", "r²SCAN+rVV10": -0.42, "HSE06-D3(BJ)": -0.54, "rev-vdW-DF2": -0.37, "RPBE": 0.18}, {"member": "at neighbouring atoms of two dimers in one row (bare Si and bare Si)", "note": "Its own record lists a doubt.", "r²SCAN+rVV10": -0.43, "HSE06-D3(BJ)": -0.56, "rev-vdW-DF2": -0.39, "RPBE": 0.16}], "agreement": {"margin": 0.03, "all methods but RPBE": {"on_each_member's_sign": {"agree": 3, "disagree": 0}, "on_each_pair's_order": {"agree": 2, "disagree": 0, "too_close_to_tell": 1}}, "all methods": {"on_each_member's_sign": {"agree": 0, "disagree": 3}, "on_each_pair's_order": {"agree": 0, "disagree": 0, "too_close_to_tell": 3}}, "HSE06-D3(BJ) against r²SCAN+rVV10": {"on_each_member's_sign": {"agree": 3, "disagree": 0}, "on_each_pair's_order": {"agree": 2, "disagree": 0, "too_close_to_tell": 1}, "mean_difference": -0.127, "mean_absolute_difference_as_percent_of_the_mean_size": 31.4, "mean_absolute_difference_in_changes_between_members_as_percent_of_their_mean_size": 14.3}, "rev-vdW-DF2 against r²SCAN+rVV10": {"on_each_member's_sign": {"agree": 3, "disagree": 0}, "on_each_pair's_order": {"agree": 2, "disagree": 0, "too_close_to_tell": 1}, "mean_difference": 0.0433, "mean_absolute_difference_as_percent_of_the_mean_size": 10.7, "mean_absolute_difference_in_changes_between_members_as_percent_of_their_mean_size": 14.3}, "RPBE against r²SCAN+rVV10": {"on_each_member's_sign": {"agree": 0, "disagree": 3}, "on_each_pair's_order": {"agree": 0, "disagree": 0, "too_close_to_tell": 3}, "mean_difference": 0.58, "mean_absolute_difference_as_percent_of_the_mean_size": 143.8, "mean_absolute_difference_in_changes_between_members_as_percent_of_their_mean_size": 71.4}}}, {"quantity": "the reaction energy, in eV", "methods_and_checks": ["Plane-wave PAW DFT on slabs in the DFT code, with no zero-point terms. A learned potential proposed the structures, r²SCAN+rVV10 converged them, and any other method is a single point on those. This sort of step missed our check against measurements. Against 3 measured activation energies of hydrides' and HCl's sticking on Si(001) and Ge(001), with zero-point terms added and the lowest of our mechanisms for each, r²SCAN+rVV10 was off by 0.33 eV on average (98% of their mean size), and too low in each. On the same structures the error was 0.26 eV (77%) in HSE06-D3(BJ), 0.21 eV (62%) in rev-vdW-DF2, 0.19 eV (57%) in RPBE. An apparent activation energy of sticking is only a rough measure of the saddle's energy from the gas. RPBE has no dispersion term, so can put a state that dispersion binds, as it does a large adsorbed molecule, far too high. The methods' agreement is therefore also counted without it."], "members": [{"member": "at neighbouring atoms of two dimers in one row (bare Ge and bare Ge)", "note": "Its own record lists a doubt.", "r²SCAN+rVV10": -1.52, "HSE06-D3(BJ)": -1.54, "rev-vdW-DF2": -1.03, "RPBE": -0.67}, {"member": "at neighbouring atoms of two dimers in one row (bare Si and bare Ge)", "note": "Its own record lists a doubt.", "r²SCAN+rVV10": -1.82, "HSE06-D3(BJ)": -1.82, "rev-vdW-DF2": -1.35, "RPBE": -1.0}, {"member": "at neighbouring atoms of two dimers in one row (bare Si and bare Si)", "note": "Its own record lists a doubt.", "r²SCAN+rVV10": -2.14, "HSE06-D3(BJ)": -2.14, "rev-vdW-DF2": -1.73, "RPBE": -1.39}], "agreement": {"margin": 0.03, "all methods but RPBE": {"on_each_member's_sign": {"agree": 3, "disagree": 0}, "on_each_pair's_order": {"agree": 3, "disagree": 0}}, "all methods": {"on_each_member's_sign": {"agree": 3, "disagree": 0}, "on_each_pair's_order": {"agree": 3, "disagree": 0}}, "HSE06-D3(BJ) against r²SCAN+rVV10": {"on_each_member's_sign": {"agree": 3, "disagree": 0}, "on_each_pair's_order": {"agree": 3, "disagree": 0}, "mean_difference": -0.00667, "mean_absolute_difference_as_percent_of_the_mean_size": 0.4, "mean_absolute_difference_in_changes_between_members_as_percent_of_their_mean_size": 3.2}, "rev-vdW-DF2 against r²SCAN+rVV10": {"on_each_member's_sign": {"agree": 3, "disagree": 0}, "on_each_pair's_order": {"agree": 3, "disagree": 0}, "mean_difference": 0.457, "mean_absolute_difference_as_percent_of_the_mean_size": 25.0, "mean_absolute_difference_in_changes_between_members_as_percent_of_their_mean_size": 12.9}, "RPBE against r²SCAN+rVV10": {"on_each_member's_sign": {"agree": 3, "disagree": 0}, "on_each_pair's_order": {"agree": 3, "disagree": 0}, "mean_difference": 0.807, "mean_absolute_difference_as_percent_of_the_mean_size": 44.2, "mean_absolute_difference_in_changes_between_members_as_percent_of_their_mean_size": 16.1}}}]}